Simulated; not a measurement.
{"formula": "CsK3Zn2H8", "space_group": "P-3m1", "property": "orbital make-up of the electronic states", "method": {"name": "r²SCAN, with Löwdin's projections of the states", "program": "our DFT code", "known_error": "In our tests on 61 crystals, our DFT code and VASP agreed within 0.05 eV on a centre and 1 point on a share nine times in ten, but another choice of orbitals often changes a share by 10 to 60% of itself, and typically moves a centre by 0.1 eV, or by 0.3 for an early metal's d and 0.7 for a metal's p."}, "notes": ["Our DFT code projects the states on free atoms' orbitals, made orthogonal by Löwdin's method, and our own script averages over energy, so counts and shares are approximate.", "A shell's centre is the mean energy of the middle 80% of its filled states, over all its element's atoms, and its marks are the means around their 10% and 90% points. Its count includes its share of the bonds, so a formally empty shell has one too.", "In our tests against measurement (in arXiv:1505.05245 and arXiv:2007.11150), r²SCAN put the d states of Zn and Cd 1.6 to 3.2 eV too high.", "The shares of the highest filled and the lowest empty state are means over any states that are degenerate with them. Those within 0.3 eV can differ, since a flatter band nearby can outweigh that state.", "The empty d shell of Cs isn't projected on, so the other atoms' shares take in part of that weight.", "These states are calculated without spin–orbit coupling, which would split Cs 5p.", "The remaining notes are on the crystal's structure and ground state.", "The gap in r²SCAN is typically 20 to 30% too narrow, by our tests."], "caution": "Some of these results are doubtful; see the notes after them.", "structure": {"cell": {"a": 5.719, "c": 9.799}, "sites": [["Cs", "1a", 0, 0, 0], ["K", "1b", 0, 0, 0.5], ["K", "2d", "1/3", "2/3", 0.2842], ["Zn", "2d", "1/3", "2/3", 0.7039], ["H", "2d", "1/3", "2/3", 0.5382], ["H", "6i", 0.1766, 0.8234, 0.7559]], "relaxed_in": "r²SCAN", "starting_structure": "a calculated one from the Alexandria database"}, "values": {"filled_shells": {"Cs 5p": {"electrons_per_atom": 6.0, "centre_eV": -7.94, "lower_mark_eV": -8.0, "upper_mark_eV": -7.7}, "K 3p": {"electrons_per_atom": 6.0, "centre_eV": -12.98, "lower_mark_eV": -13.1, "upper_mark_eV": -12.9}, "Zn 3d": {"electrons_per_atom": 10.0, "centre_eV": -4.89, "lower_mark_eV": -5.1, "upper_mark_eV": -4.1}, "H 1s": {"electrons_per_atom": 1.6, "centre_eV": -1.29, "lower_mark_eV": -4.7, "upper_mark_eV": -0.2}}, "shares_within_0.3_eV_of_the_valence_band_top_percent": {"H 1s": 84, "Zn 3d": 7, "the rest": 9}, "shares_within_0.3_eV_of_the_conduction_band_bottom_percent": {"H 1s": 15, "Zn 3d": 1, "the rest": 84}, "shares_of_the_highest_filled_state_percent": {"H 1s": 82, "Zn 3d": 7, "the rest": 10}, "shares_of_the_lowest_empty_state_percent": {"H 1s": 15, "Zn 3d": 1, "the rest": 84}}, "ground_state": {"method": "r²SCAN", "program": "our DFT code", "energy_above_hull_meV_per_atom": 59, "magnetic_order": "none"}, "notes_on_the_results": {"notes": ["Energies are from the valence-band top, and states are counted down to −12 eV, or −17 for Cs 5p, K 3p and Zn 3d. A shell may have gaps between its marks, so its centre is a mean and needn't be a level. Weight in a distant band can pull a mark far out, and the centre too.", "The highest energy at which Cs 5p holds most of the states is −7.79 eV, and the next band begins 2.65 eV above that. The highest energy at which K 3p holds most of the states is −12.84 eV, and the next band begins 4.75 eV above that.", "The rest of the states lies in shells that aren't named, such as most elements' outer s, or in no orbital, as between the atoms. At the conduction-band bottom it is so large that the named shells are a poor description. Most metals' empty p shells aren't projected on, so their neighbours' counts and shares take in part of that weight."]}, "run_times": {"this_property": ["Our DFT code, r²SCAN single point with density of states (14 atoms, 75 k-points, 726-point k-mesh for the density of states): 12 s on 16 vCPUs (Intel Xeon)."]}}